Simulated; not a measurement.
{"what": "The least recoil energy that knocks Cu off a surface, as in sputtering and in the ion step of plasma atomic layer etching", "surface": "bare Cu(110)", "kick": "It's given to the Cu atom, 50° from the outward normal, towards one azimuth that was drawn at random from those with no atom straight ahead.", "series": "Other records change the material, its ending, the modifier, its coverage, the kicked atoms or the angle.", "method": "Born–Oppenheimer molecular dynamics in plane-wave PAW DFT, with r²SCAN in VASP, a cutoff of 400 eV and no dipole correction. It has a shifted 2×2 mesh, Gaussian smearing of 0.2 eV, whose free energy it follows, and the PAW file Cu.", "search": "The kicked atoms are given one common velocity, and the rest start still, at 0 K. Velocity Verlet moves them on VASP's forces, with no thermostat and a time step that keeps each move under about 0.1 Å. As bonds stretch, the electrons are solved again from spin-polarised starts, and a lower state is taken. A trial near the threshold then goes back to about where that state became the lower. The energy that it still gains is added to the outward motion of the kicked atoms and their ligands. A trial ends once the leading atom has turned back, or has come clear, with whatever it carries, by 2.5 Å more than the covalent radii's sum and at least 4 Å, or by 0.8 Å less once it's over the whole slab and pulled by under 0.2 eV/Å. One that does neither in 1.6 ps or 700 steps, or that nears the slab's next image, counts as not leaving. One that is clear counts as leaving if it has energy to spare. That is its kinetic energy along the normal, less the binding that remains and the numerical drift of the total energy, of which a hot molecule, or one with atoms that weren't kicked, is charged only its rise's share. The binding comes from the slab and the fragment calculated apart, each neutral and as it stands. Kicks are tried until one that takes it off and one that doesn't lie within 6%. That assumes that a stronger kick never does less, which can fail where the atom runs into others or can take them with it. Where that seemed likely, a weaker kick was tried too.", "limits": "This is one site and one direction, and counts only the first flight. What leaves is taken to be neutral, and the electrons stay in their lowest state that was found. Their total spin is free to change, which a real flight may be too quick for, and would then cost more. There are no vibrations, which would spread the threshold, and no spin–orbit coupling, which would lower it for a heavy open-shell atom. It isn't the ion energy at which sputtering begins, since an ion passes on only part of its energy, and that has to be turned outwards.", "check_against_measurements": "Three thresholds in r²SCAN were checked against electron-beam damage. A threshold's largest part is the energy to free an atom, which was checked by 24 elements' cohesive energies, without zero-point or spin–orbit terms. In r²SCAN those are a mean of 0.36 eV (6%) off, and the differences between elements 0.51 eV (25%), of which 94% have the right sign. The three thresholds meet the marks that were set beforehand, but those differences miss theirs, of 20%, so a comparison between elemental solids is rough. Cu's own cohesive energy is 3.86 eV, 10.7% over the measured one (Kittel, 2005).", "slab": "Cu₆₄, over 72 Å². The slab was cut from the bulk crystal, with 8 atomic layers. The lowest 3 are held at the bulk's places. Its lattice is r²SCAN+rVV10's, from our DFT code. Its free atoms were relaxed in r²SCAN in VASP, to a largest force of 0.03 eV/Å. The relaxation was local, and in this one cell, so it can miss a reconstruction of the real face.", "threshold_in_r²SCAN": {"eV": 10.9, "between_eV": [10.32, 10.89], "found": "where the spare energy vanishes, by interpolation", "the_Cu_leaves_just_above_it_as": "Cu", "ratio_to_the_frozen_removal_energy": 2.56, "note": "After a kick of 10.32 eV, Cu comes clear, but too slowly along the normal to get away. It then still has 5.8 eV of sideways motion, and wasn't followed further, so it might bounce off, and a kick under this threshold remove it in the end."}, "the_kicked_atoms": {"about": "In r²SCAN, before the kick. Bonds are judged by distance, up to 1.25 times the covalent radii's sum, but none is counted between a compound's cations, and only one for an H on a non-metal. Bader's charges scatter by about 0.1 e between like atoms.", "kicked_mass_Da": 63.5, "depth_of_the_Cu_under_the_highest_atom_Å": 0.0, "bonds_to_the_rest_Å": {"Cu–Cu": [2.46, 2.46, 2.46, 2.46, 2.47, 2.52, 2.52]}, "in_the_way": "Going straight, a kicked Cu would pass 2.47 Å from Cu 57. They're 3.56 Å apart at rest, and their covalent radii sum to 2.64.", "Bader_charges_e": {"the_kicked_Cu": -0.01, "mean_of_the_atoms_that_hold_it": {"Cu": -0.01}}}, "frozen_removal_energy": {"about": "The energy to take the kicked atoms far away with every atom frozen, theirs and the slab's, as single points on the r²SCAN structure. The slab and the free atoms are each neutral, and each the lowest that a few starting spins led to. The other methods start from r²SCAN's electronic states, and only rVV10 has long-range dispersion. Nothing relaxes, so it's more than a desorption energy.", "eV": {"r²SCAN": 4.24, "r²SCAN+rVV10": 4.48, "PBEsol": 4.43, "RPBE": 3.17}, "the_methods": "agree that it costs energy", "spread_eV": 1.31, "spread_%_of_r²SCAN's": 30.9, "moments_in_r²SCAN_μB": {"free Cu": 1, "the slab that is left": 0.01}}, "trials_in_r²SCAN": [{"kick_eV": 9.693, "outcome": "the Cu turned back, while still moving fast sideways", "after_fs": 319, "steps_calculated": 156, "highest_rise_Å": 3.87, "gained_by_changes_of_spin_state_eV": 0.01, "drift_of_the_total_energy_%_of_the_kick": 1.6}, {"kick_eV": 10.32, "outcome": "Cu comes clear, but would fall back", "after_fs": 226, "steps_calculated": 119, "highest_rise_Å": 4.22, "kinetic_energy_along_the_normal_eV": 0.15, "binding_that_remains_eV": 0.13, "spare_eV": -0.21, "gained_by_changes_of_spin_state_eV": 0.03, "drift_of_the_total_energy_%_of_the_kick": 2.2}, {"kick_eV": 10.89, "outcome": "Cu leaves", "after_fs": 202, "steps_calculated": 111, "highest_rise_Å": 4.31, "kinetic_energy_along_the_normal_eV": 0.35, "binding_that_remains_eV": 0.11, "spare_eV": 0.01, "gained_by_changes_of_spin_state_eV": 0.04, "drift_of_the_total_energy_%_of_the_kick": 2.1}, {"kick_eV": 11.49, "outcome": "Cu leaves", "after_fs": 183, "steps_calculated": 109, "highest_rise_Å": 4.34, "kinetic_energy_along_the_normal_eV": 0.57, "binding_that_remains_eV": 0.1, "spare_eV": 0.25, "gained_by_changes_of_spin_state_eV": 0.03, "drift_of_the_total_energy_%_of_the_kick": 1.9}, {"kick_eV": 12.12, "outcome": "Cu leaves", "after_fs": 170, "steps_calculated": 111, "highest_rise_Å": 4.38, "kinetic_energy_along_the_normal_eV": 0.85, "binding_that_remains_eV": 0.1, "spare_eV": 0.48, "gained_by_changes_of_spin_state_eV": 0.06, "drift_of_the_total_energy_%_of_the_kick": 2.2}], "the_slowest_flight_that_left": {"about": "In r²SCAN, after the kick of 10.89 eV. The rise, the kinetic energy and the pull are along the normal, for the centre of mass of the kicked atoms with any ligands that hung on them, less any that have broken away. Their moment is that within the PAW spheres, which hold only part of it.", "columns": ["fs", "rise_Å", "kinetic_energy_eV", "the_cell's_potential_energy_eV", "pull_back_eV_per_Å", "moment_μB"], "rows": [[13.96, 0.51, 4.3, 0.6, 0.51, 0.0], [28.53, 1.03, 3.95, 1.01, 1.2, 0.0], [43.4, 1.52, 3.29, 1.5, 1.37, 0.0], [60.38, 2.03, 2.64, 2.01, 1.26, 0.0], [79.55, 2.53, 1.89, 2.53, 1.65, 0.0], [103.18, 3.03, 1.11, 3.34, 1.36, 0.0], [134.02, 3.51, 0.63, 4.11, 0.56, 0.22], [173.85, 4.01, 0.42, 4.34, 0.28, 0.28]], "hardest_pull_eV_per_Å": 1.71, "at_a_rise_of_Å": 2.66, "as_Cu_comes_clear": {"angle_from_the_normal_deg": 77, "kinetic_energy_of_its_sideways_motion_eV": 6.2, "kinetic_energy_of_the_slab_eV": 0.2, "largest_move_of_an_atom_of_the_slab_Å": 0.26}}, "least_energy_of_a_particle_that_could_give_the_kick": {"about": "By the kinematics of one elastic head-on collision, from the r²SCAN threshold. They hold only for one direct hit from behind the atom, as by an electron that has crossed a thin foil, and aren't thresholds for a plasma's ions.", "an_ion_eV": {"He": 48.7, "Ne": 14.8, "Ar": 11.5, "Kr": 11.1, "Xe": 12.4}, "an_electron_keV": 252.0}, "tests_of_the_method": {"The frozen removal energy in r²SCAN on a Γ-centred 3×5 mesh": {"eV": 4.25, "difference_eV": 0.02, "difference_%": 0.4}}, "structure": {"about": "In Å, with atoms counted from 0.", "cell": [[10.07, 0.0, 0.0], [0.0, 7.121, 0.0], [0.0, 0.0, 22.7]], "symbols": ["Cu", "Cu", "Cu", "Cu", "Cu", "Cu", "Cu", "Cu", "Cu", "Cu", "Cu", "Cu", "Cu", "Cu", "Cu", "Cu", "Cu", "Cu", "Cu", "Cu", "Cu", "Cu", "Cu", "Cu", "Cu", "Cu", "Cu", "Cu", "Cu", "Cu", "Cu", "Cu", "Cu", "Cu", "Cu", "Cu", "Cu", "Cu", "Cu", "Cu", "Cu", "Cu", "Cu", "Cu", "Cu", "Cu", "Cu", "Cu", "Cu", "Cu", "Cu", "Cu", "Cu", "Cu", "Cu", "Cu", "Cu", "Cu", "Cu", "Cu", "Cu", "Cu", "Cu", "Cu"], "positions": [[1.259, 1.78, 2.0], [1.259, 5.34, 2.0], [3.776, 1.78, 2.0], [3.776, 5.34, 2.0], [6.294, 1.78, 2.0], [6.294, 5.34, 2.0], [8.811, 1.78, 2.0], [8.811, 5.34, 2.0], [2.518, 3.56, 3.259], [2.518, 0.0, 3.259], [5.035, 3.56, 3.259], [5.035, 0.0, 3.259], [7.552, 3.56, 3.259], [7.552, 0.0, 3.259], [0.0, 3.56, 3.259], [0.0, 0.0, 3.259], [3.776, 5.34, 4.518], [3.776, 1.78, 4.518], [6.294, 5.34, 4.518], [6.294, 1.78, 4.518], [8.811, 5.34, 4.518], [8.811, 1.78, 4.518], [1.259, 5.34, 4.518], [1.259, 1.78, 4.518], [5.035, 0.0, 5.808], [5.035, 3.56, 5.808], [7.552, 0.001, 5.808], [7.553, 3.56, 5.808], [0.0, 0.0, 5.808], [0.0, 3.56, 5.808], [2.517, 0.0, 5.807], [2.517, 3.56, 5.808], [6.293, 1.78, 7.1], [6.293, 5.341, 7.099], [8.811, 1.78, 7.099], [8.811, 5.341, 7.099], [1.258, 1.78, 7.099], [1.258, 5.34, 7.099], [3.776, 1.78, 7.099], [3.776, 5.34, 7.099], [7.552, 3.56, 8.368], [7.552, 0.001, 8.368], [-0.001, 3.56, 8.368], [-0.001, 0.0, 8.368], [2.517, 3.56, 8.368], [2.517, 0.0, 8.368], [5.034, 3.56, 8.368], [5.035, 0.0, 8.368], [8.81, 5.34, 9.7], [8.811, 1.78, 9.701], [1.258, 5.34, 9.7], [1.258, 1.78, 9.7], [3.776, 5.34, 9.7], [3.775, 1.78, 9.701], [6.293, 5.341, 9.7], [6.293, 1.78, 9.702], [0.0, 0.0, 10.841], [-0.001, 3.561, 10.841], [2.517, 0.0, 10.841], [2.517, 3.56, 10.841], [5.034, -0.001, 10.841], [5.034, 3.561, 10.841], [7.552, 0.0, 10.841], [7.552, 3.561, 10.841]], "held_atoms": [0, 1, 2, 3, 4, 5, 6, 7, 8, 9, 10, 11, 12, 13, 14, 15, 16, 17, 18, 19, 20, 21, 22, 23], "kicked_atoms": [56], "direction_of_the_kick": [0.262, -0.72, 0.643], "moves_of_over_0.2_Å_by_the_end_of_the_trial_at_10.89_eV": {"Cu 56": [2.98, -8.31, 4.31], "Cu 57": [-0.03, -0.07, 0.19], "Cu 59": [0.06, -0.04, 0.25]}}, "run_times": ["r²SCAN relaxation in VASP (64 atoms): 1,364 s on 32 vCPUs (AMD EPYC).", "single point in VASP (r²SCAN), 8 runs (63 to 64 atoms): 285 to 1,291 s each on 32 vCPUs (AMD EPYC, Intel Xeon).", "single points of a free atom or molecule in VASP, in several spin states (r²SCAN) (1 atoms): 79 s on 16 vCPUs (AMD EPYC).", "a leg of a r²SCAN trajectory in VASP, 17 runs (64 atoms): 1,213 to 7,986 s each on 32 vCPUs (AMD EPYC, Intel Xeon).", "single points in VASP (r²SCAN, r²SCAN+rVV10, PBEsol, RPBE), 2 runs (63 to 64 atoms): 351 to 373 s each on 32 vCPUs (Intel Xeon).", "single points of a free atom or molecule in VASP, in several spin states (r²SCAN, r²SCAN+rVV10, PBEsol, RPBE) (1 atoms): 105 s on 16 vCPUs (AMD EPYC).", "r²SCAN single point in VASP, with Bader's charges by critic2 (64 atoms): 348 s on 32 vCPUs (AMD EPYC)."]}